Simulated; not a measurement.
{"formula": "KPtNpS3", "space_group": "Cmcm", "property": "relaxed structure and formation energy", "method": {"name": "r²SCAN", "program": "dft", "known_error": "On compounds of Pa to Cm in our tests, with or without rVV10, it missed over 50 measured formation enthalpies by 0.07 to 0.08 eV per atom and 147 volumes by 2.2% on average."}, "notes": ["A learned potential took the relaxation's first steps, and DFT finished it. No distortion of lower symmetry was looked for, except any that an order of spins or orbitals brings, so the crystal may be unstable against one.", "The values with spin–orbit coupling rest on a further run, with no atom moved and the spins started along c. All the others leave it out. With Pa to Cm we haven't tested the coupling's effect on the formation energy against measurement, and it can differ much between functionals and between programs.", "The hull is built from a list of measured and predicted phases of these elements, in the same method. Most of those were relaxed by a learned potential and then loosely by DFT, which in a few left the potential's cell as it was.", "In our tests the cohesive energies of 22 transition metals missed by 0.4 eV per atom on average, and a compound carries its elements' errors in proportion.", "In our tests the cohesive energies of Th to Cm missed by up to 1 eV per atom.", "The states at the Fermi level are averaged over about 0.1 eV.", "A label such as S1 counts that element's sites, in the structure's order.", "The formation energy is relative to bcc K, fcc Pt, α-Np and orthorhombic S₈.", "Our list of phases has no other structure of this formula, so none was compared.", "A partly filled 5f shell has several states in r²SCAN, and a calculation can end in one that is up to 0.1 eV per atom above the lowest, with another gap and another ranking of the magnetic orders.", "The moments on neptunium are the spins alone, without the orbital moment, which opposes the spin and is usually as large or larger. The real moments on neptunium, and their order, may be quite different, or they may vanish.", "Neptunium has no stable isotope, so this crystal is radioactive.", "r²SCAN puts the filled 5f levels of neptunium too high and the empty ones too low, which can close a gap.", "r²SCAN can give a metal moments that are too large, or that the real one lacks, and can choose the wrong order."], "caution": "Some of these results are doubtful; see the notes after them.", "structure": {"cell": {"a": 3.83, "b": 14.435, "c": 10.339}, "sites": [["K", "4c", 0, 0.2527, 0.25], ["Pt", "4c", 0, 0.5302, 0.25], ["Np", "4a", 0, 0, 0], ["S", "4c", 0, 0.9342, 0.25], ["S", "8f", 0, 0.3718, 0.5575]], "relaxed_in": "r²SCAN", "before_relaxation": {"source": "a calculated one from the Alexandria database", "space_group": "Cmcm", "cell": {"a": 3.948, "b": 14.232, "c": 10.187}, "sites": [["K", "4c", 0, 0.2543, 0.25], ["Pt", "4c", 0, 0.5366, 0.25], ["Np", "4a", 0, 0, 0], ["S", "4c", 0, 0.9392, 0.25], ["S", "8f", 0, 0.3758, 0.5483]]}}, "values": {"formation_energy_eV_per_atom": -1.385, "energy_above_hull_meV_per_atom": 120, "cohesive_energy_eV_per_atom": 4.68, "band_gap_eV": 0.0, "states_at_fermi_level_per_eV_per_atom": 0.31, "unenhanced_sommerfeld_coefficient_mJ_per_K2_per_mol_of_atoms": 0.72, "density_g_per_cm3": 6.59, "volume_Å3_per_atom": 23.82, "magnetic_order": "antiferromagnetic", "kind_of_order_is_decided_in_this_method": false, "net_moment_μB_per_formula_unit": 0.0, "formation_energy_with_spin_orbit_eV_per_atom": -1.369, "band_gap_with_spin_orbit_eV": 0.0, "states_at_fermi_level_with_spin_orbit_per_eV_per_atom": 0.46, "dimensions_of_bonding": 3, "is_polar": false, "nearest_neighbours_Å": {"Pt–S": 2.36, "Np–S": 2.73, "K–S": 3.25}, "neighbours": {"K": "8 S (2 at 3.25, 4 at 3.30 and 2 at 3.61 Å)", "Pt": "4 S (2 at 2.36 and 2 at 2.44 Å) and 4 Np at 3.25 Å [PtS₄ tetrahedron]", "Np": "6 S (4 at 2.73 and 2 at 2.75 Å) and 4 Pt at 3.25 Å [NpS₆ octahedron]", "S1": "2 Pt at 2.36 Å (108° apart), 2 Np at 2.75 Å and 2 K at 3.25 Å", "S2": "1 Pt at 2.44 Å, 2 Np at 2.73 Å and 3 K (2 at 3.30 and 1 at 3.61 Å)"}, "shortest_distances_of_other_pairs_Å": {"K–Pt": 3.74, "K–K": 3.83, "Pt–Pt": 3.83, "Np–Np": 3.83}, "lowest_mixture_of_other_formulas": [{"formula": "KNpS2", "space_group": "R-3m", "share_of_atoms": 0.667, "formation_energy_eV_per_atom": -1.984, "structure_is_from": "Alexandria"}, {"formula": "PtS", "space_group": "P4_2/mmc", "share_of_atoms": 0.333, "formation_energy_eV_per_atom": -0.546, "structure_is_from": "the Materials Project"}], "energy_above_that_mixture_meV_per_atom": 120}, "notes_on_the_results": {"notes": ["Through its 4 S, Pt shares edges with 4 Np, and corners with 2 Pt (Pt–S–Pt 108°). Through its 6 S, Np shares edges with 4 Pt and 2 Np, and corners with 2 Np (Np–S–Np 140°). That count leaves out K.", "The magnetic order is undecided, since the lowest states are too close to rank with confidence."]}, "run_times": {"relaxation_and_ground_state": ["The learned potential PET-OMat, first guess at the structure, which DFT may not use (12 atoms): 10 s on 4 vCPUs (AMD EPYC).", "r²SCAN single point, 4 runs (12 atoms): from 41 s (120 k-points, light settings) to 2.6 min (120 k-points, spin-polarised, light settings) on 4 vCPUs (Intel Xeon), summing to 7.7 min.", "r²SCAN single point, 15 runs (spin-polarised): from 28 s (12 atoms, 144 k-points, light settings) to 9.6 min (48 atoms, 48 k-points, light settings) on 16 vCPUs, summing to 33 min.", "r²SCAN relaxation (12 atoms, 144 k-points, spin-polarised, 11 steps): 5.5 min on 16 vCPUs (Intel Xeon).", "r²SCAN single point with band energies (24 atoms, 216 k-points, bands at 114 k-points, spin-polarised): 3.3 min on 16 vCPUs (Intel Xeon).", "r²SCAN single point with density of states (24 atoms, 32 k-points, 256-point k-mesh for the density of states, spin-polarised): 3.2 min on 16 vCPUs (Intel Xeon).", "r²SCAN+SOC single point with density of states (24 atoms, 32 k-points, 256-point k-mesh for the density of states): 22 min on 16 vCPUs (Intel Xeon).", "Together these used 19 vCPU-hours."]}}